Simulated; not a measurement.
{"formula": "MgTi2O4", "space_group": "I4_1/a", "property": "thermal expansion", "method": {"name": "the quasi-harmonic approximation to first order (Grüneisen's relation), by finite displacements in r²SCAN+U", "program": "The DFT code for the forces and stresses, with our own scripts for the phonons and their sums", "known_error": "In our test of r²SCAN on 31 insulators without moments, mostly simple and all bonded in three dimensions, the mean coefficient near 300 K was typically 9% from the measured one, and nine in ten were within 20%, while the seven whose axes were compared, all uniaxial, were typically 1 × 10⁻⁶/K off along an axis and 4 at worst, which a crystal that expands more may exceed."}, "notes": ["The phonons are frozen waves at one special wavevector, in a supercell of 56 atoms, with the crystal pulled and pushed by up to 0.8%.", "The modes and the stiffness are kept as at 0 K, so above 300 K a real crystal's coefficient usually rises further than these do.", "The full quasi-harmonic approximation, which lets the crystal soften as it swells and here, as a simplification, takes each frequency as a straight line in the strain, tends to overshoot in insulators.", "The listed modes are at the volume of 0 K, and their Grüneisen parameters are for pressure from all sides. A single mode's is less sure than a group's, above all at a low frequency.", "Left out are defects, melting and other changes of phase, and any anharmonicity beyond the modes' shift with strain.", "The spins are held in their order of 0 K at every temperature, so the change of volume as that order is lost, as in Invar, is left out too, as is their heat capacity.", "Heat's excitation of an ion's low-lying d or f levels isn't calculated, so where such levels are unequally filled the axes can be far off.", "A mean coefficient is over the directions, and at one temperature unless a range is named. The bulk moduli are Reuss's bound. Those at 0 and 300 K are the static lattice's at those temperatures' volumes, so they have only the softening that comes from swelling. The modes are grouped by frequency, and their Grüneisen parameters are weighted by heat capacity. Those, the thermal pressures and any compliances are at the volume of 0 K with zero-point motion, and the mean coefficient is the thermal pressure over three times the modulus there.", "Wavevectors q are in the reciprocal axes of the conventional cell.", "The remaining notes are on the crystal's structure and ground state.", "r²SCAN+U can choose the wrong magnetic order, or give one to a crystal that really has none.", "A U can give moments to a compound with one d electron that really has none, as it does the metal SrVO₃, and VO₂, whose ions really pair.", "With a U, an order of the d orbitals can distort a crystal far more than it really does."], "caution": "Some of these results are doubtful; see the notes after them.", "values": {"mean_linear_expansion_at_300_K_1e-6_per_K": 5.3, "expansion_by_axis_at_300_K_1e-6_per_K": {"a": 5.4, "b": 5.4, "c": 5.2}, "thermal_pressure_by_axis_at_300_K_MPa_per_K": {"a": 2.6, "b": 2.6, "c": 2.4}, "compliances_at_0_K_per_TPa": {"S11 + S12": 4.12, "S13": -2.3, "S33": 7.29}, "mean_linear_expansion_by_temperature_1e-6_per_K": {"100 K": 0.6, "200 K": 3.5, "300 K": 5.3, "400 K": 6.2, "500 K": 6.7, "700 K": 7.2, "1000 K": 7.5, "1300 K": 7.6}, "mean_linear_expansion_from_300_to_1000_K_1e-6_per_K": 6.9, "fully_quasi_harmonic_expansion_at_300_K_1e-6_per_K": 5.4, "mean_gruneisen_parameter_at_300_K": 0.92, "mean_frequency_by_third_of_the_modes_cm-1": {"lowest": 215, "middle": 381, "highest": 543}, "gruneisen_parameter_by_third_of_the_modes": {"lowest": 0.2, "middle": 1.4, "highest": 1.4}, "part_of_mean_expansion_by_third_of_the_modes_1e-6_per_K": {"lowest": 0.5, "middle": 2.7, "highest": 2.1}, "thermal_pressure_at_300_K_MPa_per_K": 2.5, "zero_point_swelling_percent_of_volume": 0.75, "volume_at_300_K_Å3_per_atom": 11.34, "density_at_300_K_g_per_cm3": 3.85, "static_bulk_modulus_GPa": 162, "bulk_modulus_at_0_K_GPa": 158, "bulk_modulus_at_300_K_GPa": 157, "heat_capacity_at_constant_pressure_at_300_K_J_per_K_mol_atoms": 18.9, "specific_heat_at_300_K_J_per_g_K": 0.717, "calculated_wavevectors": [{"at": "q = (1/2, 0, 0)", "modes_as_cm-1_and_gruneisen_parameter": [[103, -0.4], [113, -0.6], [158, -0.5], [168, 0.1], [172, -0.12], [189, 0.3], [207, -0.45], [218, 0.28], [229, 0.94], [255, 0.61], [269, 0.46], [274, 0.35], [318, 1.03], [335, 1.55], [337, 1.22], [343, 1.59], [343, 1.57], [360, 1.29], [363, 1.5], [369, 1.67], [388, 1.56], [392, 1.34], [394, 1.16], [395, 1.14], [403, 1.33], [409, 1.4], [410, 1.28], [421, 1.26], [442, 1.08], [455, 1.07], [490, 1.38], [504, 1.52], [513, 1.81], [515, 1.75], [542, 1.83], [548, 1.58], [561, 1.4], [565, 1.35], [576, 1.02], [601, 1.35], [616, 1.16], [674, 0.95]]}]}, "measured": ["Measured on MgTi2O4 (spinel, Fd-3m): density 4.05 g/cm³ (pycnometry)."], "structure": {"origin_choice": 2, "cell": {"a": 6.039, "c": 8.625}, "sites": [["Mg", "4a", 0, 0.25, 0.125], ["Ti", "8d", 0, 0, 0.5], ["O", "16f", 0.0117, 0.0211, 0.7442]], "relaxed_in": "r²SCAN+U (U = 1.4 eV on Ti)", "starting_structure": "a calculated one from the Materials Project"}, "ground_state": {"method": "r²SCAN+U", "program": "dft", "energy_above_hull_meV_per_atom": 0, "magnetic_order": "antiferromagnetic"}, "notes_on_the_results": {"notes": ["The wavevectors were chosen by the learned potential PET-OMat, which gives 4.3 × 10⁻⁶/K for the mean coefficient at 300 K, on a structure that the potential relaxed and DFT didn't.", "Modes with a negative Grüneisen parameter, which the crystal has, can vary much over the zone, and no finer set could be had, so how much is missed by sampling so few wavevectors isn't known.", "The Grüneisen parameter of each group of modes may be off by 0.4 or more.", "Modes with a negative Grüneisen parameter cancel 6% of what the rest adds to the mean coefficient.", "In DFT the crystal has no imaginary mode at the wavevectors that were calculated for these numbers, near the volume that zero-point motion gives it. It is stable throughout the zone in the learned potential PET-OMat, on a structure that the potential relaxed and DFT didn't.", "A separate calculation of its harmonic spectrum, by frozen waves, found no imaginary mode at its own wavevectors.", "The remaining notes are on the crystal's structure and ground state.", "The crystal's relaxation began in space group Fd-3m with 14 atoms in the primitive cell, and didn't keep that symmetry."]}, "run_times": {"this_property": ["The learned potential PET-OMat, relaxation, and quasi-harmonic phonons in supercells (14-atom unit cell): 2.6 min on 4 vCPUs (AMD EPYC).", "r²SCAN+U single point, 264 runs (spin-polarised): from 16 s (28 atoms, 192 k-points) to 6.1 min (56 atoms, 96 k-points) on 16 vCPUs, summing to 15 h.", "Together these used 239 vCPU-hours."]}}